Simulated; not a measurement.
{"formula": "Pt7ZnBi2P2", "space_group": "I4/mmm", "property": "orbital make-up of the electronic states", "method": {"name": "r²SCAN, with Löwdin's projections of the states", "program": "our DFT code", "known_error": "In our tests on 61 crystals, our DFT code and VASP agreed within 0.05 eV on a centre and 1 point on a share nine times in ten, but another choice of orbitals often changes a share by 10 to 60% of itself, and typically moves a centre by 0.1 eV, or by 0.3 for an early metal's d and 0.7 for a metal's p."}, "notes": ["Our DFT code projects the states on free atoms' orbitals, made orthogonal by Löwdin's method, and our own script averages over energy, so counts and shares are approximate.", "A shell's centre is the mean energy of the middle 80% of its filled states, over all its element's atoms, and its marks are the means around their 10% and 90% points. Its count includes its share of the bonds, so a formally empty shell has one too.", "In our tests against measurement (in arXiv:1505.05245 and arXiv:2007.11150), r²SCAN put the d states of Zn and Cd 1.6 to 3.2 eV too high.", "Energies are from the Fermi level, and states are counted down to −12 eV, or −17 for Zn 3d, Bi 6s, Bi 6p and P 3p. A shell may have gaps between its marks, so its centre is a mean and needn't be a level. Weight in a distant band can pull a mark far out, and the centre too.", "Densities of states are of both spins, and are converged to about 5%, except beside narrow peaks and in dips. Those at the Fermi level are averaged over about 0.1 eV, so beside a steep edge they take in its tail.", "The rest of the states lies in shells that aren't named, such as most elements' outer s, or in no orbital, as between the atoms. Most metals' empty p shells aren't projected on, so their neighbours' counts and shares take in part of that weight.", "These states are calculated without spin–orbit coupling, which would split Bi 6p and Pt 5d."], "structure": {"cell": {"a": 3.925, "c": 29.091}, "sites": [["Pt", "2a", 0, 0, 0], ["Pt", "4e", 0, 0, 0.1923], ["Pt", "8g", 0, 0.5, 0.0694], ["Zn", "2b", 0, 0, 0.5], ["Bi", "4e", 0, 0, 0.2905], ["P", "4e", 0, 0, 0.1135]], "relaxed_in": "r²SCAN", "starting_structure": "a calculated one from the Alexandria database"}, "values": {"filled_shells": {"Pt 5d": {"electrons_per_atom": 8.9, "centre_eV": -3.42, "lower_mark_eV": -6.0, "upper_mark_eV": -1.3}, "Zn 3d": {"electrons_per_atom": 10.0, "centre_eV": -6.92, "lower_mark_eV": -7.2, "upper_mark_eV": -5.8}, "Bi 6s": {"electrons_per_atom": 1.9, "centre_eV": -10.99, "lower_mark_eV": -12.5, "upper_mark_eV": -4.5}, "Bi 6p": {"electrons_per_atom": 3.0, "centre_eV": -3.5, "lower_mark_eV": -6.4, "upper_mark_eV": -0.7}, "P 3p": {"electrons_per_atom": 3.5, "centre_eV": -4.84, "lower_mark_eV": -7.3, "upper_mark_eV": -0.8}}, "states_at_the_fermi_level_per_eV_per_atom": 0.5, "mean_states_per_eV_per_atom_in_ranges_from_the_fermi_level": {"−1.5 to 0 eV": 0.68, "−0.3 to 0 eV": 0.51, "0 to 0.3 eV": 0.34, "0 to 1.5 eV": 0.3}, "shares_at_the_fermi_level_percent": {"Pt 5d": 43, "P 3p": 18, "Bi 6p": 16, "Bi 6s": 2, "the rest": 21}, "states_at_the_fermi_level_per_eV_per_atom_of_its_element": {"Pt 5d": 0.37, "Zn 3d": 0.022, "Bi 6s": 0.05, "Bi 6p": 0.49, "P 3p": 0.54}}, "ground_state": {"method": "r²SCAN", "program": "our DFT code", "energy_above_hull_meV_per_atom": 0, "magnetic_order": "none"}, "notes_on_the_results": {"notes": ["Within 1.5 eV of the Fermi level the density of states, per eV and atom and averaged over about 0.1 eV, is highest (1.09) at −1.35 eV. Within 1.5 eV of the Fermi level it is lowest (0.21) at +0.50 eV."]}, "run_times": {"this_property": ["Our DFT code, r²SCAN single point with density of states (12 atoms, 9×9×9 k-mesh, 17×17×17 k-mesh for the density of states): 56 s on 16 vCPUs (AMD EPYC)."]}}